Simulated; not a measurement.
{"formula": "AgMgZnF6", "space_group": "C2/c", "property": "lattice thermal conductivity", "of": {"temperature_K": 600}, "method": {"name": "the phonons' Boltzmann equation with three-phonon, four-phonon and isotope scattering but none by spins, and wave-like tunnelling between branches, on forces from r²SCAN", "program": "The DFT code, phono3py 4.13 and FourPhonon 1.3, with our own scripts for the force constants", "known_error": "In our tests near 300 K, some in PBEsol, crystals that were too anharmonic for this method or had imaginary modes came out at 0.3 to 4 times the measured value."}, "notes": ["Mg and Zn are ordered here on sites with like surroundings, over which a real sample may mix them at random. The conductivity is the ordered model's. Scattering by disorder is left out, so the disordered alloy's may be several times lower, above all where it mixes unlike masses.", "The forces are those of the antiferromagnetic state that was calculated, at 0 K. Heat that the spins carry is left out, and so is their scattering of phonons. That scattering would lower the lattice's part, above all where the spins are disordered. In our test at 300 K, MnF₂, MnO and MnTe, and NiO and Fe₂O₃ with a U, came out at 0.7 to 1.4 times their measured conductivities, but Cr₂O₃ at 3.4 times.", "An element's sites are numbered in the order in which the structure lists them.", "Wavevectors q are in the reciprocal axes of the conventional cell.", "The remaining notes are on the crystal's structure and ground state.", "r²SCAN can choose the wrong magnetic order, or give one to a crystal that really has none."], "caution": "Some of these results are doubtful; see the notes after them.", "values": {"conductivity_W_per_m_K": null}, "structure": {"cell": {"a": 5.16, "b": 9.247, "c": 9.407, "beta": 91.7}, "sites": [["Ag", "4a", 0, 0, 0], ["Mg", "4e", 0, 0.3504, 0.25], ["Zn", "4e", 0, 0.6827, 0.25], ["F", "8f", 0.1575, 0.4879, 0.8629], ["F", "8f", 0.1826, 0.1537, 0.869], ["F", "8f", 0.1876, 0.2019, 0.3577]], "relaxed_in": "r²SCAN", "starting_structure": "a calculated one from the Alexandria database"}, "ground_state": {"method": "r²SCAN", "program": "dft", "energy_above_hull_meV_per_atom": 47, "magnetic_order": "antiferromagnetic"}, "notes_on_the_results": {"notes": ["The conductivity isn't settled, since in displacements as large as thermal motion's at 600 K the cubic forces are 31.9% of the harmonic ones, and we trust force constants of the lattice at rest only up to 30%. Its phonons' widths are on average 7.2% of their frequencies. The fitted force constants give no imaginary phonon.", "The solution itself came to 1.83 W/(m K), as a mean over directions. That and the figures below may be far off, and count as no values. In our tests, crystals that were too anharmonic mostly came out at 0.4 to 0.9 times their measured conductivities, but CuI at 4 times. The force constants were fitted to the forces in 40 randomly displaced supercells, with Born charges found by perturbation theory with PBEsol+U, on the crystal as relaxed in that, with a U of 5 eV on Ag.", "By direction, the solution came to 2.24 W/(m K) along a, 1.78 along b and 1.46 along c.", "The heat capacity is 3.19 MJ/(m³ K). In displacements as large as classical thermal motion's, the cubic forces are 32% of the harmonic ones. The strongest bonds set that figure, which says little of a loosely held atom. Over all the modes, most of which carry little heat, the phonons' widths are on average 7.2% of their frequencies. Four-phonon collisions make 16% of the scattering of those that carry the heat.", "Half of the heat is carried by phonons below 56 cm⁻¹, and nine tenths below 165, in a spectrum that reaches 526. Half is carried by free paths of over 6.8 nm, in modes that hold 1.1% of the heat capacity. Half is carried by phonons that are faster than 2.2 km/s, and half by those that live longer than 3.0 ps. These medians follow whichever modes still carry the heat, so more scattering can raise them.", "By frequency, in steps of 50 cm⁻¹ from zero, the shares of the heat are 42, 38, 9, 4, 2 and 1%, with 4% above 300. By branch, counted from the lowest at each wavevector, the first 6 carry 24, 23, 20, 6, 4 and 2%, and the other 48 together 20%.", "These are the 8 modes with the largest shares of the heat on this mesh of 350 wavevectors, each with its number of equivalent wavevectors, its frequency, speed and lifetime, and their joint share: branch 3 at q = (1/7, 0, 0), ×2, 50 cm⁻¹, 5.3 km/s, 4.8 ps, 2.7%; branch 1 at q = (0, 1/5, 1/5), ×4, 21 cm⁻¹, 2.2 km/s, 20 ps, 2.5%; branch 3 at q = (0, 1/5, 0), ×2, 36 cm⁻¹, 4.9 km/s, 6.7 ps, 2.3%; branch 3 at q = (0, 0, 1/5), ×2, 30 cm⁻¹, 4.3 km/s, 8.4 ps, 2.2%; branch 3 at q = (1/7, 1/5, 0), ×4, 61 cm⁻¹, 4.8 km/s, 3.0 ps, 2.1%; branch 2 at q = (0, 1/5, 1/5), ×4, 27 cm⁻¹, 2.9 km/s, 9.5 ps, 2.0%; branch 2 at q = (1/7, 0, 0), ×2, 24 cm⁻¹, 2.7 km/s, 12 ps, 1.8%; branch 1 at q = (1/7, 1/5, 0), ×4, 26 cm⁻¹, 2.2 km/s, 11 ps, 1.7%. The modes nearest Γ also stand for the longer waves that the mesh misses, so their shares, and those of the lowest frequencies, depend on the mesh. The four-phonon rates are sampled at random, so the lifetime and share of a mode that is scattered mostly that way can be far off.", "It would be 13% higher without four-phonon scattering, the same with one isotope of each element, and the same by relaxation times, which treat every collision as resisting the flow. Tunnelling between modes gives 35% of it, or 0.63 W/(m K), which is left out of the shares of the heat above. Our own correction for the longest sound waves, which phono3py's mesh samples poorly, gives 9% of the conductivity. In grains of 100 nm, whose walls scatter every phonon, it is 1.69 W/(m K), or 92% as much. That includes 0.63 W/(m K) of tunnelling, which was calculated again with the walls' scattering added to the modes' widths. Of the heat in those grains, tunnelling aside, half is carried below 61 cm⁻¹ and nine tenths below 184, and the lowest three branches carry 63%. With tunnelling, the conductivity within such a grain is 2.07 W/(m K) along a, 1.63 along b and 1.36 along c. Tunnelling isn't calculated again for the mean values without four-phonon scattering and with one isotope of each element, but is held at 0.63 W/(m K).", "By the fitted force constants, the lowest optical mode at Γ is 82 cm⁻¹, moving the atoms mostly along a, with 55% of its kinetic energy on F (23% on F3 and 18% on F1) and 37% on Zn; and the lowest mode of the waves that double the cell, at q = (0, 0, 1/2), is 40 cm⁻¹, with 41% of its kinetic energy on F (14% on F2 and 14% on F1), 26% on Ag and 25% on Zn. A mode can be low because its atoms are heavy, so these shares needn't show which atom is held most loosely.", "At 600 K its phonons are strongly damped. Heat then also shifts their frequencies, which is left out, and can change the value by a third or more.", "A separate calculation of its harmonic spectrum, by frozen waves, found no imaginary mode at its own wavevectors.", "The remaining notes are on the crystal's structure and ground state.", "The crystal's relaxation began in space group P-31c with 18 atoms in the primitive cell, and didn't keep that symmetry.", "Against the structure on which the magnetic orders were first compared, the lowest one's relaxation strains the crystal by up to 2.2% and shifts atoms by up to 0.24 Å.", "Without a U, the gap in r²SCAN of a compound with moments on an open d shell can be several times too narrow."]}, "run_times": {"this_property": ["Drawing of randomly displaced supercells: 3 s on 4 vCPUs (AMD EPYC).", "r²SCAN single point, 44 runs (spin-polarised): from 38 s (108 atoms, 2×2×2 k-mesh) to 2.4 min (180 atoms, 2×2×2 k-mesh) on 16 vCPUs (AMD EPYC), summing to 51 min.", "PBEsol+U single point, 2 runs (36 atoms, 24 k-points, spin-polarised): 21 s each on 4 vCPUs (AMD EPYC).", "PBEsol+U single point (36 atoms, 90 k-points, spin-polarised): 19 s on 16 vCPUs (AMD EPYC).", "PBEsol+U search for the lowest filling of the orbitals (36 atoms, 6 k-points, spin-polarised, light settings): 20 s on 4 vCPUs (AMD EPYC).", "PBEsol+U relaxation (36 atoms, 24 k-points, spin-polarised, 7 steps): 21 s on 16 vCPUs (AMD EPYC).", "PBEsol+U single point with band energies, 2 runs (36 atoms, 90 k-points, spin-polarised): 23 s (bands at 10 k-points) and 29 s (bands at 47 k-points) on 16 vCPUs (AMD EPYC).", "PBEsol+U DFPT permittivity and Born charges with their ground state (36 atoms, 54 k-points, further k-points of its own for the field's response, spin-polarised): 2.3 min on 16 vCPUs (AMD EPYC).", "phono3py and FourPhonon, phonon Boltzmann transport with three-phonon scattering and randomly sampled four-phonon processes, after a fit of force constants to given forces (18 atoms, 350 three-phonon q-points): 6.2 min on 16 vCPUs (AMD EPYC).", "Together these used 16 vCPU-hours."]}}